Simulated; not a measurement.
{"formula": "ScTaNbO6", "space_group": "P4_2nm", "property": "electronic permittivity and Born charges", "method": {"name": "HSE06 perturbation theory, with the ions held, on the structure from r²SCAN, in its magnetic order and averaged over that order's domains", "program": "dft", "known_error": "In our tests of HSE06 on 15 magnetic insulators, beside four in which it gave no value or didn't finish, the electronic permittivity was typically 6% from the measured one, and no crystal's mean error was much over 10%, except in two compounds of Eu, whose values were 20 and 51% too high, but no tested crystal had a moment on a 4d or 5d metal."}, "notes": ["The indices and the reflectance, at normal incidence, hold well below the gap and above the vibrations, and the polarisability is by Clausius and Mossotti's relation. A single permittivity is a mean over directions, and the single index and the reflectance follow from the mean electronic permittivity. The principal indices are listed lowest first, and the birefringence is their spread.", "Tensors have x along a and y in the plane of a and b, and a Born tensor is that of the atom at its site's listed position, with a row for each direction of the field. An element's sites are numbered in the structure's order.", "The structure's stability wasn't tested in HSE06.", "The values leave out spin–orbit coupling.", "The remaining notes are on the crystal's structure and ground state.", "r²SCAN can choose the wrong magnetic order, or give one to a crystal that really has none."], "caution": "Some of these results are doubtful; see the notes after them.", "structure": {"cell": {"a": 4.76, "c": 9.443}, "sites": [["Sc", "2a", 0, 0, 0], ["Ta", "2a", 0, 0, 0.3395], ["Nb", "2a", 0, 0, 0.6691], ["O", "4c", 0.1932, 0.1932, 0.4943], ["O", "4c", 0.2013, 0.2013, 0.1772], ["O", "4c", 0.2061, 0.2061, 0.8321]], "relaxed_in": "r²SCAN", "starting_structure": "a calculated one from the Alexandria database"}, "values": {"electronic_permittivity": 5.0, "refractive_index": 2.24, "principal_refractive_indices": [2.196, 2.196, 2.317], "birefringence": 0.121, "reflectance_below_the_gap": 0.146, "electronic_polarisability_Å3_per_formula_unit": 14.6, "electronic_permittivity_tensor": [[4.82, 0, 0], [0, 4.82, 0], [0, 0, 5.37]], "born_charges_e": [{"site": "Sc", "mean": 4.41, "tensor": [[4.27, -0.48, 0], [-0.48, 4.27, 0], [0, 0, 4.69]]}, {"site": "Ta", "mean": 7.28, "tensor": [[7.01, -0.82, 0], [-0.82, 7.01, 0], [0, 0, 7.81]]}, {"site": "Nb", "mean": 5.43, "tensor": [[5.7, -1.36, 0], [-1.36, 5.7, 0], [0, 0, 4.89]]}, {"site": "O1", "mean": -2.74, "tensor": [[-2.41, -1.06, -0.18], [-1.06, -2.41, -0.18], [0.19, 0.19, -3.41]]}, {"site": "O2", "mean": -3.01, "tensor": [[-3.05, -1.75, 0.5], [-1.75, -3.05, 0.5], [0.41, 0.41, -2.93]]}, {"site": "O3", "mean": -2.81, "tensor": [[-3.03, -1.73, -0.25], [-1.73, -3.03, -0.25], [-0.6, -0.6, -2.35]]}]}, "ground_state": {"method": "r²SCAN", "program": "dft", "energy_above_hull_meV_per_atom": 59, "magnetic_order": "antiferromagnetic"}, "notes_on_the_results": {"notes": ["Where the gap without exact exchange is narrow or closed, as it is here, HSE06's electronic permittivity can be far off.", "The remaining notes are on the crystal's structure and ground state.", "Without a U, the gap in r²SCAN of a compound with moments on an open d shell can be several times too narrow."]}, "run_times": {"this_property": ["HSE06 single point (36 atoms, 24 k-points, spin-polarised): 3.5 min on 16 vCPUs (Intel Xeon).", "HSE06 DFPT permittivity and Born charges with their ground state (36 atoms, 24 k-points, further k-points of its own for the field's response, spin-polarised): 22 min on 32 vCPUs (Intel Xeon).", "Together these used 13 vCPU-hours."]}}